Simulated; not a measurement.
{"material": "amorphous Sr₀.₈Y₀.₂O₁.₁ on GaN", "family": "amorphous insulators on GaN and silicon carbide", "design": {"channel": "GaN", "host": "Sr", "guest": "Y", "share": 0.2, "nitrogen": 0}, "what": "one cell of amorphous Sr₀.₈Y₀.₂O₁.₁", "formula": "Sr40Y10O55", "method": "Quenched from the melt with the learned potential PET-MAD, which also gave the vibrations, and relaxed with its cell in r²SCAN (our DFT code). The gap with vibrations is from one snapshot, so its difference from the gap at rest is noisy. A gap is at Γ. It passes over one filled level for every 20 anions, and up to as many empty ones that are spread over fewer than ten atoms. Our DFT code is version 0.2.0, and VASP is version 6.6.1, in our patched build r10. PET-MAD gives forces in two ways, as the gradient of its energy and by a quicker direct prediction, which needn't agree with it. This cell was quenched with the gradient, and the glasses in the method's own check against measurements with the direct forces. The optical permittivity is from r²SCAN in VASP.", "check_against_measurements": {"summary": "Barriers for holes were compared with 18 photoemission values from three groups, mostly of simple oxides on GaN. A change of insulator within one group's values was 0.63 eV off, against 1.03 eV for predicting no change, but among the metal oxides alone it was hardly better than predicting no change. Barriers for electrons failed the same check (1.6 eV off, no better than no change), and oxynitrides, the interface's own dipole and the other properties are unchecked.", "properties": {"barrier for holes": {"bar": "missed, with an error in a change of 0.63 eV, where 0.5 was allowed and predicting no change gives 1.03", "least_change_taken_as_resolved": "0.65 eV"}}, "failed": {"barrier for electrons": "an error in a change of 1.63 eV, against a bar of 0.50 and 1.60 for predicting no change"}}, "known_limit": "Against 12 measured cases on GaN and SiC, ten of this method's conduction edges were within about 0.8 eV, as often high as low. MgO's was about 3 eV too low, and that of an oxide of Al and Ti 1.5 eV too high. So a change in the barrier for electrons between insulators was no better than predicting none.", "caveats": ["By our own rule, a cell is partly crystallised if its cations' strongest Bragg peak is over half a perfect crystal's. Glassy ones have 0.15 to 0.4 of it, and some lie between.", "The hybrid's gaps of these glasses can miss those of real films by about 2 eV either way. Silica's is 9.9 eV against a measured 8.9 (Afanas'ev and Stesmans, 2000), and MgO's barriers on GaN are 2.3 eV for holes and 0.1 for electrons, against a measured 1.2 and 2.8 (Supardan and colleagues, 2019)."], "quench_ps": 14.1, "partly_crystallised": false, "density_g_cm3": 4.567, "optical_permittivity_zz": 3.458, "gap_ev": {"r2scan": 3.03, "hse06": 3.961, "dielectric_dependent_pbe0": 5.015, "dielectric_dependent_pbe0_with_vibrations": 4.661}, "cations": {"Sr": {"anions_around": 5.325, "median_bond_angstrom": 2.515}, "Y": {"anions_around": 5.2, "median_bond_angstrom": 2.241}}, "largest_force_left_ev_angstrom": 0.038, "structure_from_learned_potential": {"lattice_angstrom": [[12.438, 0.0, 0.0], [0.0, 12.438, 0.0], [0.0, 0.0, 12.438]], "sites_fractional": [["O", 0.2034, 0.7492, 0.9824], ["Sr", 0.6483, 0.2154, 0.5728], ["Sr", 0.4089, 0.1623, 0.7089], ["Sr", 0.8631, 0.4491, 0.5781], ["Sr", 0.3294, 0.3084, 0.188], ["O", 0.5599, 0.0911, 0.4441], ["O", 0.0092, 0.2459, 0.7886], ["Sr", 0.677, 0.9256, 0.7541], ["Y", 0.5908, 0.9498, 0.0946], ["O", 0.1562, 0.9428, 0.2813], ["Sr", 0.1692, 0.9546, 0.5443], ["O", 0.9016, 0.8804, 0.8136], ["Y", 0.9094, 0.6726, 0.3972], ["Sr", 0.8127, 0.2837, 0.7965], ["O", 0.2176, 0.6029, 0.4136], ["O", 0.2994, 0.5863, 0.6555], ["Y", 0.0627, 0.4077, 0.7848], ["O", 0.8861, 0.3382, 0.0644], ["O", 0.8718, 0.6556, 0.5718], ["Sr", 0.8217, 0.7092, 0.1358], ["O", 0.8974, 0.4662, 0.8031], ["Y", 0.5821, 0.7231, 0.3094], ["Sr", 0.8762, 0.1523, 0.1393], ["O", 0.5227, 0.0332, 0.9418], ["O", 0.7226, 0.3045, 0.3697], ["O", 0.2668, 0.7322, 0.2052], ["O", 0.2562, 0.9947, 0.9154], ["Sr", 0.3512, 0.5599, 0.2691], ["O", 0.479, 0.9651, 0.7181], ["O", 0.7005, 0.833, 0.0308], ["O", 0.6943, 0.725, 0.7741], ["Sr", 0.9289, 0.833, 0.6257], ["Sr", 0.8411, 0.9632, 0.9651], ["Sr", 0.3913, 0.2035, 0.4296], ["O", 0.5852, 0.2299, 0.7616], ["Y", 0.8215, 0.4683, 0.9793], ["O", 0.3009, 0.8405, 0.4494], ["O", 0.9237, 0.5026, 0.3884], ["Sr", 0.606, 0.6842, 0.9343], ["O", 0.4283, 0.4946, 0.9049], ["Sr", 0.3666, 0.935, 0.2825], ["Sr", 0.1476, 0.1444, 0.3172], ["O", 0.9227, 0.6183, 0.9998], ["O", 0.7803, 0.9564, 0.5917], ["O", 0.4675, 0.3206, 0.5674], ["O", 0.6704, 0.4765, 0.6029], ["Sr", 0.3615, 0.1051, 0.0473], ["Sr", 0.2925, 0.4092, 0.5902], ["O", 0.2207, 0.294, 0.4287], ["Sr", 0.389, 0.6853, 0.5209], ["Sr", 0.551, 0.4478, 0.0738], ["Sr", 0.8271, 0.4122, 0.2493], ["O", 0.0841, 0.4255, 0.6121], ["O", 0.495, 0.6504, 0.1469], ["Sr", 0.5754, 0.428, 0.4327], ["Sr", 0.0775, 0.3478, 0.085], ["O", 0.4954, 0.5952, 0.3921], ["Sr", 0.129, 0.2036, 0.6051], ["O", 0.7583, 0.731, 0.3307], ["O", 0.7294, 0.5353, 0.1141], ["Sr", 0.8844, 0.1959, 0.4199], ["Sr", 0.1154, 0.6209, 0.5871], ["O", 0.0718, 0.7171, 0.7387], ["O", 0.2661, 0.2936, 0.759], ["O", 0.4341, 0.7554, 0.8971], ["Sr", 0.1005, 0.8682, 0.8396], ["Sr", 0.9704, 0.9364, 0.3346], ["O", 0.0899, 0.0173, 0.7106], ["O", 0.7656, 0.101, 0.8556], ["Sr", 0.1171, 0.1274, 0.8922], ["O", 0.2219, 0.2413, 0.0226], ["Y", 0.4082, 0.9233, 0.8689], ["Sr", 0.4539, 0.9492, 0.5343], ["Sr", 0.1059, 0.4323, 0.3648], ["Sr", 0.2844, 0.6248, 0.8383], ["Sr", 0.9043, 0.0747, 0.6972], ["Sr", 0.1039, 0.6201, 0.0834], ["Sr", 0.1562, 0.9111, 0.0926], ["O", 0.4928, 0.3629, 0.2567], ["O", 0.8374, 0.2443, 0.6064], ["O", 0.5636, 0.7948, 0.4798], ["Y", 0.1687, 0.7612, 0.3445], ["Sr", 0.8921, 0.6723, 0.813], ["O", 0.6738, 0.11, 0.0974], ["O", 0.4044, 0.9114, 0.0871], ["Sr", 0.5583, 0.4214, 0.754], ["O", 0.0349, 0.7953, 0.4657], ["O", 0.1651, 0.4646, 0.9214], ["O", 0.0393, 0.081, 0.4666], ["O", 0.3054, 0.0908, 0.5574], ["Sr", 0.6939, 0.9449, 0.4133], ["Y", 0.3138, 0.3589, 0.9157], ["O", 0.4562, 0.2711, 0.004], ["O", 0.0039, 0.7293, 0.2445], ["O", 0.6759, 0.3786, 0.9213], ["Sr", 0.6781, 0.6709, 0.5918], ["O", 0.1965, 0.4589, 0.1889], ["O", 0.0077, 0.029, 0.0412], ["Sr", 0.6103, 0.1849, 0.2715], ["Y", 0.6135, 0.1883, 0.933], ["Y", 0.3701, 0.7441, 0.0661], ["O", 0.3452, 0.1256, 0.2465], ["O", 0.5633, 0.8944, 0.2593], ["O", 0.9993, 0.268, 0.263], ["O", 0.8216, 0.0535, 0.3033]]}, "structure_after_r2scan": {"lattice_angstrom": [[12.277, 0.123, 0.045], [0.123, 12.547, 0.13], [0.045, 0.13, 12.451]], "sites_fractional": [["O", 0.2059, 0.7559, 0.9792], ["Sr", 0.6423, 0.1842, 0.5908], ["Sr", 0.393, 0.1521, 0.7153], ["Sr", 0.8662, 0.452, 0.5789], ["Sr", 0.3288, 0.3087, 0.1848], ["O", 0.5585, 0.0861, 0.442], ["O", 0.0092, 0.2487, 0.7801], ["Sr", 0.6782, 0.9196, 0.7653], ["Y", 0.591, 0.9485, 0.0957], ["O", 0.1613, 0.9433, 0.2795], ["Sr", 0.1652, 0.9523, 0.545], ["O", 0.8989, 0.8879, 0.8129], ["Y", 0.9106, 0.6736, 0.3951], ["Sr", 0.8162, 0.2889, 0.7896], ["O", 0.2198, 0.6026, 0.4181], ["O", 0.3016, 0.581, 0.6614], ["Y", 0.0724, 0.4049, 0.7796], ["O", 0.8859, 0.3405, 0.062], ["O", 0.8728, 0.6565, 0.5698], ["Sr", 0.8218, 0.7068, 0.1324], ["O", 0.9045, 0.4689, 0.8002], ["Y", 0.5812, 0.7217, 0.3141], ["Sr", 0.8765, 0.1588, 0.1412], ["O", 0.5224, 0.0302, 0.9436], ["O", 0.7258, 0.3054, 0.3443], ["O", 0.2588, 0.7199, 0.2024], ["O", 0.2582, 0.0034, 0.9118], ["Sr", 0.3582, 0.5532, 0.2737], ["O", 0.4775, 0.9616, 0.722], ["O", 0.7036, 0.8354, 0.0288], ["O", 0.7054, 0.7226, 0.7801], ["Sr", 0.9209, 0.8322, 0.6237], ["Sr", 0.8391, 0.9719, 0.9668], ["Sr", 0.3929, 0.2043, 0.4307], ["O", 0.5651, 0.2224, 0.7664], ["Y", 0.822, 0.4676, 0.9702], ["O", 0.3012, 0.8374, 0.4505], ["O", 0.9208, 0.5046, 0.386], ["Sr", 0.615, 0.6799, 0.9437], ["O", 0.4297, 0.4896, 0.9071], ["Sr", 0.3694, 0.9422, 0.2882], ["Sr", 0.148, 0.1469, 0.3191], ["O", 0.9298, 0.6104, 0.0038], ["O", 0.7678, 0.9658, 0.5968], ["O", 0.4708, 0.3149, 0.5665], ["O", 0.6707, 0.4778, 0.6082], ["Sr", 0.3596, 0.1066, 0.0482], ["Sr", 0.2934, 0.4097, 0.5858], ["O", 0.2174, 0.2915, 0.4326], ["Sr", 0.3896, 0.6799, 0.5221], ["Sr", 0.5501, 0.4411, 0.0681], ["Sr", 0.8311, 0.4195, 0.2411], ["O", 0.0838, 0.4305, 0.6072], ["O", 0.4964, 0.6551, 0.1571], ["Sr", 0.5845, 0.4202, 0.436], ["Sr", 0.078, 0.3592, 0.0826], ["O", 0.5007, 0.5894, 0.3982], ["Sr", 0.1253, 0.2021, 0.6017], ["O", 0.7584, 0.7239, 0.3247], ["O", 0.72, 0.5432, 0.0907], ["Sr", 0.8785, 0.1983, 0.417], ["Sr", 0.116, 0.6243, 0.5883], ["O", 0.0715, 0.7329, 0.7297], ["O", 0.259, 0.2986, 0.7573], ["O", 0.4411, 0.7534, 0.9057], ["Sr", 0.1, 0.8757, 0.8369], ["Sr", 0.9726, 0.9391, 0.3299], ["O", 0.0918, 0.0242, 0.71], ["O", 0.7661, 0.1082, 0.8506], ["Sr", 0.1123, 0.1321, 0.8936], ["O", 0.2179, 0.244, 0.0197], ["Y", 0.4086, 0.9204, 0.8747], ["Sr", 0.4531, 0.9443, 0.5388], ["Sr", 0.106, 0.4339, 0.3667], ["Sr", 0.2904, 0.6243, 0.8438], ["Sr", 0.9016, 0.0742, 0.6954], ["Sr", 0.1097, 0.6276, 0.0934], ["Sr", 0.1612, 0.9141, 0.0907], ["O", 0.4846, 0.3672, 0.262], ["O", 0.8286, 0.2441, 0.6017], ["O", 0.5637, 0.7911, 0.4821], ["Y", 0.1715, 0.7621, 0.3451], ["Sr", 0.9023, 0.6739, 0.8179], ["O", 0.6772, 0.1033, 0.0942], ["O", 0.3973, 0.9128, 0.092], ["Sr", 0.552, 0.4138, 0.7498], ["O", 0.0323, 0.7988, 0.4636], ["O", 0.1699, 0.4652, 0.9168], ["O", 0.0363, 0.0799, 0.4647], ["O", 0.3042, 0.0859, 0.5552], ["Sr", 0.6928, 0.9432, 0.412], ["Y", 0.3145, 0.3571, 0.9132], ["O", 0.4562, 0.27, 0.0116], ["O", 0.0047, 0.7325, 0.2439], ["O", 0.6777, 0.3705, 0.916], ["Sr", 0.6771, 0.6672, 0.6], ["O", 0.1967, 0.461, 0.1905], ["O", 0.0069, 0.0313, 0.0414], ["Sr", 0.6095, 0.1827, 0.267], ["Y", 0.6134, 0.1865, 0.9318], ["Y", 0.3718, 0.7458, 0.0723], ["O", 0.3478, 0.129, 0.2478], ["O", 0.5651, 0.8934, 0.2605], ["O", 0.0001, 0.2726, 0.2623], ["O", 0.8194, 0.056, 0.3041]]}, "run_times": ["r²SCAN and HSE06 on the channel's crystal in our DFT code (4 atoms): 11 s on 16 vCPUs (Intel Xeon).", "melt and quench of the insulator on the channel with PET-MAD, 10 runs (282 atoms): 878 to 1,743 s each on 16 vCPUs (AMD EPYC, Intel Xeon).", "r²SCAN relaxation of the stack in our DFT code, 10 runs (372 atoms): 611 to 2,356 s each on 16 vCPUs (Intel Xeon).", "melt, quench and vibrations of the glass with PET-MAD, on its energy's gradient, 6 runs (105 atoms): 1,993 to 2,174 s each on 4 vCPUs (Intel Xeon).", "r²SCAN relaxation of the glass in our DFT code, 6 runs (105 atoms): 148 to 606 s each on 16 vCPUs (AMD EPYC, Intel Xeon).", "levels of the glass in our DFT code, once with HSE06 and twice with dielectric-dependent PBE0, 6 runs (105 atoms): 276 to 524 s each on 16 vCPUs (AMD EPYC, Intel Xeon)."]}